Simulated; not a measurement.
{"formula": "BiIn2RuO8", "space_group": "Cmmm", "property": "magnetic ordering temperature, exchange couplings and magnons", "method": {"name": "r²SCAN fit to collinear orders' energies, with a classical Monte Carlo", "program": "The DFT code and UppASD 6.0.2", "known_error": "On insulators in our tests, it came within a quarter of the measured ordering temperature for 8 of 17, and was mostly too high."}, "notes": ["These values belong to the calculated collinear order, which may well not be the real one, and another order would have others.", "The couplings are from the energies of collinear orders, with the relaxed crystal held. 10 runs were made, in cells of up to 24 atoms. The k-meshes have 54 to 72 points.", "They are fitted to E = −Σ J e·e over pairs of unit vectors, so a positive J favours parallel spins. There are 5 couplings, out to 9.4 Å, which take in those of longer bonds. The fit has no separate term for one bond within that reach, at 6.88 Å, so its coupling is either missing or taken in by others. They have as many terms as there are energies, so nothing tests the fit.", "The model leaves out anisotropy, which can hold a collinear order against a small gain.", "The Curie–Weiss temperature is much rougher than an ordering temperature, and can have the wrong sign where couplings compete.", "A coupling's neighbours are the number of such pairs that an atom of its first site has, on average.", "With the same couplings, quantum spins S would have mean-field and Curie–Weiss temperatures (S + 1)/S times as large as these classical ones.", "The values leave out spin–orbit coupling.", "The remaining notes are on the crystal's structure and ground state.", "The magnetic orders were compared without spin–orbit coupling, which is strong on Ru, and can change which is lowest.", "r²SCAN can choose the wrong magnetic order, or give one to a crystal that really has none."], "caution": "Some of these results are doubtful; see the notes after them.", "structure": {"cell": {"a": 6.729, "b": 6.881, "c": 6.532}, "sites": [["Bi", "2a", 0, 0, 0], ["In", "4l", 0, 0.5, 0.2555], ["Ru", "2d", 0, 0, 0.5], ["O", "4g", 0.3076, 0, 0], ["O", "4h", 0.2799, 0, 0.5], ["O", "8n", 0, 0.1855, 0.2711]], "relaxed_in": "r²SCAN", "starting_structure": "a calculated one from the Alexandria database"}, "values": {"neel_temperature_K": null, "mean_field_temperature_K": null, "curie_weiss_temperature_K": -87, "model_keeps_the_order": false, "magnon_bandwidth_meV": null, "mean_spins_with_what_they_induce_μB": {"Ru": 1.0}, "chief_couplings": [{"pair": "Ru–Ru", "distance_Å": 4.81, "neighbours": 4, "spins": "half opposed", "J_meV": -2.44}, {"pair": "Ru–Ru", "distance_Å": 6.53, "neighbours": 2, "spins": "opposed", "J_meV": -3.31}, {"pair": "Ru–Ru", "distance_Å": 6.73, "neighbours": 2, "spins": "opposed", "J_meV": -2.95}, {"pair": "Ru–Ru", "distance_Å": 8.11, "neighbours": 8, "spins": "half opposed", "J_meV": 0.01}, {"pair": "Ru–Ru", "distance_Å": 9.38, "neighbours": 4, "spins": "parallel", "J_meV": -0.08}]}, "ground_state": {"method": "r²SCAN", "program": "dft", "energy_above_hull_meV_per_atom": 42, "magnetic_order": "antiferromagnetic"}, "notes_on_the_results": {"notes": ["All of one atom's couplings add up to: Ru +12.2 meV. In such a sum each counts as positive where it favours this order. In the model, parallel spins lie 17 meV per spin above this order, with the structure held.", "Cooled in UppASD, the model ends in a spiral or canted state, 1.1 meV per spin below this order. That gain is 14.8% of the cooled state's energy. In that state the Ru–Ru pairs at 4.81 Å that are parallel in this order have a mean cosine of −0.50, and the Ru–Ru pairs at 6.73 Å that are opposed in this order have a mean cosine of −0.50.", "In a classical Monte Carlo (UppASD) the cooled state orders at 31 K, against 55 K in mean field. Since that state isn't the collinear order that was calculated, neither of its temperatures is given as a value.", "The remaining notes are on the crystal's structure and ground state.", "Without a U, the gap in r²SCAN of a compound with moments on an open d shell can be several times too narrow."]}, "run_times": {"this_property": ["r²SCAN single point, 8 runs (24 atoms, spin-polarised): from 7 s to 13 s (both of those: 72 k-points) on 16 vCPUs (AMD EPYC), summing to 86 s.", "r²SCAN single point, 2 runs (24 atoms, 54 k-points, spin-polarised): 22 to 27 s each on 4 vCPUs (AMD EPYC).", "UppASD, classical Heisenberg Monte Carlo temperature scan with the model's ground state (2 spins and 20 couplings per cell, supercells of some thousands of spins): 26 s on 16 vCPUs (AMD EPYC).", "Together these used 33 vCPU-minutes."]}}